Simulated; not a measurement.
{"formula": "C11H16N6O6", "space_group": "P-1", "property": "refractive index and optical absorption", "method": {"name": "r²SCAN+rVV10 by independent particles, moved to HSE06's gap, without excitons, local fields, phonons or spin–orbit coupling", "program": "dft", "known_error": "In our tests on three crystals of molecules or rare-gas atoms the refractive index was 6 to 9% too high, partly because their relaxed cells are denser than the measured ones."}, "notes": ["Local fields, which are strong in a molecule or a molecular ion, would lower the index most along its bonds, and can halve the birefringence, though they hardly changed a carbonate's.", "The onsets rest on HSE06's gap, which is too narrow in such crystals, and leave out excitons, which lower a real edge and so take back much of that error, or reverse it. In our two tests, that gap lay 0.3 and 0.4 eV above the measured edge of absorption.", "Coordinates of k are in the reciprocal axes of the conventional cell.", "The remaining notes are on the crystal's structure and ground state.", "In a crystal of molecules, the gap in r²SCAN+rVV10 was typically 35 to 45% narrower than by G₀W₀ in our tests."], "values": {"refractive_index_at_long_wavelengths": 1.72, "electronic_permittivity": 2.95, "refractive_index_at_589_nm": 1.76, "refractive_index_at_589_nm_by_polarisation": {"at 18° from a": 1.48, "at 18° from b": 1.85, "at 8° from c": 1.92}, "birefringence_at_long_wavelengths": 0.397, "birefringence_at_589_nm": 0.442, "abbe_number": 26, "onset_of_direct_absorption_at_1_per_μm_eV": 4.67, "onset_above_band_gap_eV": 0.04, "onset_of_direct_absorption_at_10_per_μm_eV": 5.05, "direct_absorption_at_589_nm_per_μm": 0, "efficiency_of_an_ideal_solar_cell_0.5_μm_thick_by_direct_absorption_percent": 0.0}, "structure": {"cell": {"a": 6.714, "b": 8.905, "c": 12.134, "alpha": 94.92, "beta": 105.34, "gamma": 95.62}, "sites": [["C", "2i", 0.0728, 0.0148, 0.2617], ["C", "2i", 0.0884, 0.0932, 0.17], ["C", "2i", 0.1066, 0.0932, 0.3702], ["C", "2i", 0.1411, 0.2508, 0.1867], ["C", "2i", 0.1588, 0.251, 0.3882], ["C", "2i", 0.1615, 0.329, 0.0862], ["C", "2i", 0.1784, 0.3295, 0.2962], ["C", "2i", 0.1903, 0.332, 0.5059], ["C", "2i", 0.2744, 0.5444, 0.83], ["C", "2i", 0.3765, 0.7763, 0.7678], ["C", "2i", 0.3777, 0.7625, 0.9549], ["H", "2i", 0.0349, 0.8924, 0.2482], ["H", "2i", 0.0627, 0.0327, 0.0853], ["H", "2i", 0.0936, 0.0331, 0.4423], ["H", "2i", 0.1273, 0.7473, 0.4307], ["H", "2i", 0.1724, 0.3412, 0.8687], ["H", "2i", 0.18, 0.3476, 0.7223], ["H", "2i", 0.2213, 0.4515, 0.3089], ["H", "2i", 0.2502, 0.5214, 0.0396], ["H", "2i", 0.2781, 0.6261, 0.4573], ["H", "2i", 0.2929, 0.5656, 0.6634], ["H", "2i", 0.3672, 0.801, 0.6], ["H", "2i", 0.399, 0.7759, 0.1274], ["H", "2i", 0.3761, 0.1942, 0.6634], ["H", "2i", 0.3991, 0.7978, 0.3461], ["H", "2i", 0.4523, 0.9661, 0.698], ["H", "2i", 0.4736, 0.9442, 0.0791], ["O", "2i", 0.1207, 0.2605, 0.9892], ["O", "2i", 0.1393, 0.2549, 0.5803], ["O", "2i", 0.2297, 0.4754, 0.111], ["O", "2i", 0.2648, 0.4698, 0.5278], ["O", "2i", 0.2741, 0.7331, 0.4433], ["O", "2i", 0.4875, 0.8323, 0.2979], ["N", "2i", 0.2045, 0.3988, 0.8045], ["N", "2i", 0.3045, 0.6125, 0.9361], ["N", "2i", 0.3134, 0.6232, 0.7449], ["N", "2i", 0.4013, 0.8517, 0.6827], ["N", "2i", 0.4134, 0.8318, 0.0601], ["N", "2i", 0.4138, 0.8467, 0.8735]], "relaxed_in": "r²SCAN+rVV10", "starting_structure": "a measured one from the Crystallography Open Database"}, "ground_state": {"method": "r²SCAN+rVV10", "program": "dft", "energy_above_hull_meV_per_atom": 101, "magnetic_order": "none"}, "notes_on_the_results": {"notes": ["Every transition is moved up by 0.92 eV, which makes the least direct gap 4.65 eV, as in HSE06. The band gap in HSE06 is 4.63 eV, and without phonons nothing is absorbed between the two.", "The transition across r²SCAN+rVV10's least direct gap, at a point near k = (0.1, −0.39, 0.18), is forbidden or nearly so: its Kane energy 2|p|²/m is under 0.01 eV. The first transition at that point whose mean Kane energy is 1 eV or more lies 0.47 eV higher.", "Some polarisation reaches 1 per μm at 4.65 eV, and at 4.88 eV all of them do, a spread of 0.22 eV. The first polarisation lies at 31° from b and the last at 39° from c, 74° apart.", "Up to 12 eV, the mean ε₂, smoothed by 0.1 eV, has 5 peaks, of which the lowest in energy and the most prominent are 3.2 at 5.2 eV, 4.3 at 6.0 eV, 1.6 at 7.1 eV and 1.2 at 10.0 eV.", "The remaining notes are on the crystal's structure and ground state.", "Its volume ends 9% smaller than in the measured structure from which it began. The calculation leaves out thermal and zero-point expansion."]}, "run_times": {"this_property": ["HSE06 single point with band energies (78 atoms, 12 k-points, bands at 8 k-points): 49 s on 32 vCPUs (Intel Xeon).", "r²SCAN+rVV10 single point with independent-particle optics (78 atoms, 30 k-points, 302 bands, k·p interpolation between the k-points): 98 s on 16 vCPUs (Intel Xeon).", "r²SCAN+rVV10 single point with independent-particle optics (78 atoms, 30 k-points, 1 k-point for the optics, 113 empty bands): 38 s on 16 vCPUs (AMD EPYC).", "Together these used 62 vCPU-minutes."]}}